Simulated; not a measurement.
{"formula": "Hf2ZrNi2Pt2As4", "space_group": "Pm", "property": "orbital make-up of the electronic states", "method": {"name": "r²SCAN, with Löwdin's projections of the states", "program": "our DFT code", "known_error": "In our tests on 61 crystals, our DFT code and VASP agreed within 0.05 eV on a centre and 1 point on a share nine times in ten, but another choice of orbitals often changes a share by 10 to 60% of itself, and typically moves a centre by 0.1 eV, or by 0.3 for an early metal's d and 0.7 for a metal's p."}, "notes": ["Our DFT code projects the states on free atoms' orbitals, made orthogonal by Löwdin's method, and our own script averages over energy, so counts and shares are approximate.", "A shell's centre is the mean energy of the middle 80% of its filled states, over all its element's atoms, and its marks are the means around their 10% and 90% points. Its count includes its share of the bonds, so a formally empty shell has one too.", "Energies are from the Fermi level, and states are counted down to −12 eV, or −17 for Hf 5d, Zr 4d, As 4s and As 4p. A shell may have gaps between its marks, so its centre is a mean and needn't be a level. Weight in a distant band can pull a mark far out, and the centre too.", "Densities of states are of both spins, and are converged to about 5%, except beside narrow peaks and in dips. Those at the Fermi level are averaged over about 0.1 eV, so beside a steep edge they take in its tail.", "The rest of the states lies in shells that aren't named, such as most elements' outer s, or in no orbital, as between the atoms. Most metals' empty p shells aren't projected on, so their neighbours' counts and shares take in part of that weight.", "These states are calculated without spin–orbit coupling, which would split Hf 5d and Pt 5d."], "structure": {"cell": {"a": 6.524, "b": 3.867, "c": 7.419, "beta": 90.13}, "sites": [["Hf", "1a", 0, 0, 0], ["Hf", "1b", 0.4452, 0.5, 0.5014], ["Zr", "1a", 0.5164, 0, 0.1273], ["Ni", "1a", 0.6042, 0, 0.7583], ["Ni", "1b", 0.3661, 0.5, 0.8635], ["Pt", "1a", 0.1427, 0, 0.3906], ["Pt", "1b", 0.8087, 0.5, 0.2525], ["As", "1a", 0.2304, 0, 0.7133], ["As", "1a", 0.749, 0, 0.4679], ["As", "1b", 0.2266, 0.5, 0.1645], ["As", "1b", 0.7316, 0.5, 0.9009]], "relaxed_in": "r²SCAN", "starting_structure": "a calculated one from the Open Quantum Materials Database"}, "values": {"filled_shells": {"Hf 5d": {"electrons_per_atom": 3.1, "centre_eV": -3.41, "lower_mark_eV": null, "upper_mark_eV": -0.8}, "Zr 4d": {"electrons_per_atom": 3.1, "centre_eV": -3.23, "lower_mark_eV": -7.9, "upper_mark_eV": -0.7}, "Ni 3d": {"electrons_per_atom": 8.9, "centre_eV": -2.4, "lower_mark_eV": -4.2, "upper_mark_eV": -1.1}, "Pt 5d": {"electrons_per_atom": 8.8, "centre_eV": -4.07, "lower_mark_eV": -6.0, "upper_mark_eV": -1.8}, "As 4s": {"electrons_per_atom": 1.6, "centre_eV": -12.37, "lower_mark_eV": -13.3, "upper_mark_eV": -7.5}, "As 4p": {"electrons_per_atom": 3.7, "centre_eV": -4.6, "lower_mark_eV": -7.0, "upper_mark_eV": -1.4}}, "states_at_the_fermi_level_per_eV_per_atom": 0.22, "mean_states_per_eV_per_atom_in_ranges_from_the_fermi_level": {"−1.5 to 0 eV": 0.53, "−0.3 to 0 eV": 0.21, "0 to 0.3 eV": 0.31, "0 to 1.5 eV": 0.45}, "shares_at_the_fermi_level_percent": {"Ni 3d": 28, "Hf 5d": 23, "As 4p": 17, "Zr 4d": 15, "Pt 5d": 10, "As 4s": 2, "the rest": 6}, "states_at_the_fermi_level_per_eV_per_atom_of_its_element": {"Hf 5d": 0.27, "Zr 4d": 0.36, "Ni 3d": 0.33, "Pt 5d": 0.12, "As 4s": 0.01, "As 4p": 0.1}}, "ground_state": {"method": "r²SCAN", "program": "our DFT code", "energy_above_hull_meV_per_atom": 88, "magnetic_order": "none"}, "notes_on_the_results": {"notes": ["Part of Hf 5d lies far down, among the s bands, which pull its lower mark down to −8.8 eV, so that isn't given as a value.", "Within 1.5 eV of the Fermi level the density of states, per eV and atom and averaged over about 0.1 eV, is highest (0.91) at −0.80 eV. Within 1.5 eV of the Fermi level it is lowest (0.18) at −0.30 eV."]}, "run_times": {"this_property": ["Our DFT code, r²SCAN single point with density of states (11 atoms, 270 k-points, 1,530-point k-mesh for the density of states): 1.8 min on 16 vCPUs (AMD EPYC)."]}}